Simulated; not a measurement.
{"fragment": "SiH2Cl2", "formula": "SiH2Cl2", "covered_by": "(EtCp)*, 3 in the cell, or 1.9 a nm²", "abbreviations": {"EtCp": "ethylcyclopentadienyl, C7H9"}, "face": "CoSi(100)", "about": "Part of a network of reactions for the thermal atomic layer deposition of CoSi on itself. The slab was cut from the crystal at rev-vdW-DF2's lattice (a = 4.419 Å), and is 7.5 Å thick, with its lowest 50% of atoms held and Co and Si outermost. In rev-vdW-DF2 it had the lowest surface energy, by only 1 to 3%, of 29 endings of 6 low-index faces that aren't polar, each in its smallest cell, at chemical potentials midway between those of the film's equilibria with its two neighbouring solids. In rev-vdW-DF2's tests of this slab with Cl, CO and an adatom, a finer k-mesh than the energies' moved an energy of adsorption by up to 0.008 eV (0.5%), a wider cell (where the site was the same) by 0.005 eV (0.3%), and more held layers by 0.01 eV (0.7%), where the percentages are of those energies' mean size. The clean slab has no moment in rev-vdW-DF2, but r²SCAN+rVV10 has a magnetic state that is 20 meV an atom lower, which isn't used.", "method": "Plane-wave PAW DFT in our DFT code. rev-vdW-DF2 made the structures and vibrations, from starts that learned potentials proposed, and r²SCAN+rVV10, optB88-vdW and RPBE are single points on those structures. optB88-vdW is close kin to rev-vdW-DF2, so their agreement shows little. RPBE has no dispersion, so it binds large fragments too weakly, to the slab and to each other. A star marks what is adsorbed. Energies are electronic, with no zero-point energy unless they say so. PET-MAD ran with D3 dispersion. The slab is Co64Si64, with its lowest 64 atoms held, in a cell of 1.56 nm² by 27.5 Å, with a dipole correction. Its k-mesh is 2×2 shifted for structures and 2×2 shifted for energies, which are extrapolated from a Gaussian smearing of 0.2 eV. Each energy had a search for lower electronic states. rev-vdW-DF2's also tested for a magnet, and the other methods have spin only where it found one. In a bond or a structure the slab's atoms are marked (s) and the layer's (l), and z is from the slab's highest atom under the layer alone. Atoms count as bonded within 1.22 times the sum of their covalent radii plus 0.1 Å, and hollows of different stacking aren't told apart. Wavenumbers are with the slab held still, so by the reduced mass the stretch of a bond to one of its atoms is too low, by up to about half where that atom is much the lighter. The layer is held still too, so the stretch of a heavy atom's bond to one of its light atoms can be several times too low. The layer's copies are spectators, and whatever the equation names is added to them. Every structure has that same count, which stay whole on the slab but are arranged anew, and its energy is taken against the layer alone, as its own search arranged it, which needn't be the lowest way. What is added can squeeze the spectators into the rest of a small cell, which can cost more than on a wide face at this coverage. Only a metal atom that is added, bare or in a complex, may bond to spectators, and not if one of its ligands is their like. Any other bond to one counts as another species, and so as another step. Whether such a layer would form, or last at a process's temperature, isn't tested here.", "the_layer_alone_in_rev-vdW-DF2": {"copies_by_their_bonds": {"C to 1 Co (×2); C to 1 Si": 3}}, "known_errors": ["Against 9 binding energies of H, O and small molecules on Ru, Rh and Ir, derived from measurements, the mean absolute error was 0.33 eV (29% of the mean size) in rev-vdW-DF2, 0.49 (43%) in r²SCAN+rVV10, 0.33 (29%) in optB88-vdW and 0.29 (25%) in RPBE. In rev-vdW-DF2, all of them were too strong. RPBE's error is mostly that of NH₃ and two alkanes, which it binds too weakly or not at all. In rev-vdW-DF2, 7 differences between them of over 0.2 eV (0.61 on average) were 25% off, and 100% had the right sign. So rev-vdW-DF2 missed our pass mark (0.2 eV and 25%, with differences under 50% off and 85% right in sign). Trends between faces are barely tested. No measured case had a halogen, a precursor or a large ligand, or was on Mo or a compound.", "That check is of clean faces. Among spectators only two values were checked, water's binding among O on Ru and CO's barrier to burning among O on Rh (with 0.44 of a layer, against the measured 0.5), and the mean absolute error was 0.18 eV (20% of the mean size) in rev-vdW-DF2, 0.33 (37%) in r²SCAN+rVV10, 0.18 (21%) in optB88-vdW and 0.27 (30%) in RPBE. These are too few for a pass.", "A lower arrangement may exist. A fragment that is no step's reactant has seldom had such a start.", "Of 161 random states and tops on covered faces, a search twice as long from another seed found one lower by over 0.1 eV for 29 (18%), by 1.12 eV at most, and only a higher one for 25. It found one for 1 of the 2 that had none.", "In 14 random cases with no spin in the narrower cells, VASP's r²SCAN+rVV10 gave the saddles' heights over their two ends within 0.008 eV of this program's on average (1.0% of their mean size), and 0.04 eV at worst."], "search": "The learned potential PET-MAD relaxed 56 starts, and then 32 changes to the lowest. The starts brought the free molecule down onto the layer or into a hole in it, or took its poses from the clean face, so a lower form may lie behind a barrier. Some were set aside, as it broke up (7 starts). Another learned potential relaxed the lowest again. DFT relaxed 5 of the proposed structures.", "reaction": "SiH2Cl2(g) → SiH2Cl2*", "its_energy_eV": {"covered": {"rev-vdW-DF2": -1.78, "r²SCAN+rVV10": -1.97, "optB88-vdW": -1.78, "RPBE": -0.48, "range": "1.49 eV, 99% of their mean size (0.19 eV without RPBE)", "signs": "agree"}}, "entrance": "PET-MAD pressed the molecule through the layer onto the slab and lifted it off in several ways, and DFT relaxed only the highest point of the lowest one or two, with the height of its centre held and springs that keep its bonds from stretching far, which can raise it. A point whose layer then moved by over 0.8 Å is passed over, so the easiest way in may be lower. It lay 6.4 Å from the slab, and at -0.11 eV against the free molecule in rev-vdW-DF2. So no clear barrier over the gas was seen, but the potential may hide one further in. The layer moved by up to 0.4 Å in that relaxation, so a point further in may lie higher.", "in_rev-vdW-DF2": {"bonded": "Si to 1 Co; H to 1 Co; Cl to 1 Co", "bonds_to_the_slab_Å": {"Si2–Co(s)": [2.19], "H3–Co(s)": [1.53], "Cl5–Co(s)": [2.38]}, "own_bonds_Å": {"Cl1–Si2": 2.12, "Si2–H3": 1.87, "Si2–H4": 1.5, "Si2–Cl5": 2.29}, "bader_charge_e": -0.33, "bader_charges_e": {"Cl1": -0.74, "Si2": 1.99, "H3": -0.27, "H4": -0.64, "Cl5": -0.66}, "work_function_eV": {"the_layer_alone": 4.06, "with_it": 4.38}, "wavenumbers_cm-1": "54 77 104 139 181 188 280 327 465 506 700 774 800 1798 2120", "to_the_nearest_spectators_Å": ["H3–H(l) 2.22", "Cl5–H(l) 2.65", "Cl1–H(l) 2.91"], "structure_Å": "Cl1 0.00 0.00 3.32; Si2 -1.31 0.98 1.97; H3 -0.03 2.18 1.36; H4 -2.03 1.93 2.88; Cl5 -2.99 -0.57 2.06; Co(s) -0.54 1.63 0.02; Co(s) -3.61 -1.36 -0.10; H(l) 1.27 3.84 2.06; H(l) -2.98 -3.17 2.56; H(l) 2.72 -0.14 2.29"}, "notes": ["So that value says nothing of the layer's effect, and isn't given."], "doubts": ["Some of these results are doubtful; see the notes after them."], "notes_on_the_results": {"doubts": ["On PET-MAD 7 of 56 starts of SiH2Cl2* broke up, so it may split where it reaches the slab, as most of those starts put it in a ready hole in the layer. Its state is only the lowest that stayed whole."]}, "run_times": ["a search for a fragment's layers with the learned potential PET-MAD (288 atoms): 15,707 s on 16 vCPUs (AMD EPYC).", "anneals by molecular dynamics, and relaxations with a learned potential, and not DFT (176 atoms): 137 s on one shared H100.", "relaxations with a learned potential, and not DFT, 2 runs (176 to 181 atoms): 2 to 3 s each on one shared H100.", "rev-vdW-DF2 relaxation of a slab in our DFT code, 9 runs (176 to 181 atoms): 286 to 728 s each on 16 vCPUs (AMD EPYC, Intel Xeon).", "rev-vdW-DF2 single point on a slab in our DFT code, with a search for lower electronic states, 6 runs (176 to 181 atoms): 63 to 3,667 s each on 16 vCPUs (AMD EPYC, Intel Xeon).", "a search for a fragment's poses with the learned potential PET-MAD (133 atoms): 1,184 s on 16 vCPUs (AMD EPYC).", "a search for a fragment's poses among spectators with the learned potential PET-MAD (181 atoms): 1,657 s on 16 vCPUs (AMD EPYC).", "r²SCAN+rVV10 single point on a slab in our DFT code, with a search for lower electronic states, 4 runs (176 to 181 atoms): 279 to 550 s each on 16 vCPUs (AMD EPYC, Intel Xeon).", "optB88-vdW single point on a slab in our DFT code, with a search for lower electronic states, 4 runs (176 to 181 atoms): 71 to 153 s each on 16 vCPUs (AMD EPYC, Intel Xeon).", "RPBE single point on a slab in our DFT code, with a search for lower electronic states, 4 runs (176 to 181 atoms): 54 to 72 s each on 16 vCPUs (AMD EPYC, Intel Xeon).", "rev-vdW-DF2 force constants of an adsorbate by finite differences in our DFT code (181 atoms): 1,516 s on 16 vCPUs (Intel Xeon).", "rev-vdW-DF2 relaxation with a molecule's height held in our DFT code, with the learned potential PET-MAD choosing the steps, 2 runs (181 atoms): 152 to 300 s each on 16 vCPUs (AMD EPYC)."]}